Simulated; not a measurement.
{"material": "GaN with Mg on 33.3% of the cation sites and Ta on 16.7% of the cation sites, stress-free", "series": ["GaN with 16 Mg on cation sites and 8 X on cation sites, in a cell of 48 formula units, stress-free: the element X changes", "GaN with 2n Mg on cation sites and n Ta on cation sites, in a cell of 48 formula units, stress-free: the number n changes", "GaN with 16 X on cation sites and 8 Ta on cation sites, in a cell of 48 formula units, stress-free: the element X changes"], "method": "Plane-wave PAW DFT in our DFT code, with static nuclei, in a neutral periodic cell of 48 formula units, Ga24Mg16Ta8N48. Structures were searched with the learned potential PET-MAD, which also proposed the steps, and relaxed on r²SCAN+rVV10's forces at the k-point (¼, ¼, ¼). Values in r²SCAN, PBEsol and LDA are each relaxed again in that functional, on its own lattice, and HSE06's are single points on the r²SCAN+rVV10 structures. Energies, gaps and charges are taken on four k-points that include Γ, after a search for lower electronic states, which also tries spin in the main method, and in the others if the gap is narrow. A gap is between the last filled and the first empty level there, a defect's included. The smooth cutoff is centred at 570 eV, or 510 eV in HSE06. The cell's size and c/a are free, and it keeps its hexagonal or cubic shape. The cations are in one fixed quasi-random arrangement. Coordinations are Hoppe's effective ones, with their weighted bond lengths. The layered structure is the wurtzite's own cell, relaxed with each column's mean buckling held at zero, so it needn't be a minimum. Rock salt and zinc blende have a quasi-random arrangement of their own. Two cells' levels are lined up by the mean electrostatic potential at their N atoms. There is no vibrational, surface or interface energy.", "known_errors": ["The checks against measurements give mean differences, for r²SCAN+rVV10 unless another method is named. Our marks were set beforehand. A value's is in brackets, and changes between compositions or stresses have to be within 50% of their size, with 80% going the right way.", "The lattice constant a, against AlScN and GaScN films: 0.8% off on 13 values (mark 1%); the changes are 31% off; 9 of 9 go the right way. This met our marks.", "The ratio c/a, against AlScN, AlBN, GaScN and ZnMgO films: 0.9% off on 20 values (mark 1.5%); the changes are 33% off; 12 of 12 go the right way. This met our marks.", "The HSE06 gap, against AlScN, AlBN, AlYN and ZnMgO films: 12% off on 13 values (mark 10%); the changes are 39% off; 7 of 8 go the right way. This missed our marks.", "The dopant's share past which rock salt is lower than wurtzite, against where it first appears in films: 33% off on 4 values (mark 25%). This missed our marks. It's 49% against 35 to 40% in AlScN, 37% against 58% in ZnMgO, and 19% against 30% in AlCrN.", "Other dopants weren't checked, nor the effects of vacancies or strain.", "VASP's r²SCAN+rVV10 differs by 1% on 7 energies (of 339 meV per formula unit on average).", "In undoped crystals, on 33 energies (of 350 meV per formula unit on average), the differences from the RPA are 3% for r²SCAN+rVV10, 5% for r²SCAN, 9% for PBEsol, 6% for LDA and 4% for HSE06.", "A doped cell's stress-free phases are searched twice, the second time harder. So a lower form may remain.", "Another quasi-random arrangement of the dopants changed 36 energies between phases by 5% on average, and 27 meV per formula unit at most."], "energy_over_the_wurtzite_phase_meV_per_formula_unit": {"layered hexagonal (held flat)": {"r²SCAN+rVV10": 109.9, "r²SCAN": 123.2, "PBEsol": 98.1, "LDA": 92.8, "HSE06": 119.0, "methods_agree_on_the_sign": "yes"}, "rock salt": {"r²SCAN+rVV10": 204.6, "r²SCAN": 258.0, "PBEsol": 182.2, "LDA": 169.4, "HSE06": 252.3, "methods_agree_on_the_sign": "yes"}, "zinc blende": {"r²SCAN+rVV10": 62.5, "r²SCAN": 62.2, "PBEsol": 55.9, "LDA": 57.8, "HSE06": 67.9, "methods_agree_on_the_sign": "yes"}}, "lowest_of_these": {"r²SCAN+rVV10": "wurtzite", "r²SCAN": "wurtzite", "PBEsol": "wurtzite", "LDA": "wurtzite", "HSE06": "wurtzite"}, "changes": {"from": "GaN, stress-free", "the layered hexagonal (held flat) phase's energy over the wurtzite phase's, in meV per formula unit": {"r²SCAN+rVV10": -380.3, "r²SCAN": -372.2, "PBEsol": -370.0, "LDA": -394.2, "HSE06": -370.7, "methods_agree_on_the_sign": "yes"}, "the rock salt phase's energy over the wurtzite phase's, in meV per formula unit": {"r²SCAN+rVV10": -686.7, "r²SCAN": -689.1, "PBEsol": -678.3, "LDA": -711.2, "HSE06": -702.8, "methods_agree_on_the_sign": "yes"}, "the zinc blende phase's energy over the wurtzite phase's, in meV per formula unit": {"r²SCAN+rVV10": 48.8, "r²SCAN": 48.2, "PBEsol": 44.3, "LDA": 47.0, "HSE06": 49.0, "methods_agree_on_the_sign": "yes"}, "the wurtzite phase's gap, in eV": {"r²SCAN+rVV10": -0.51, "r²SCAN": -0.49, "PBEsol": -0.46, "LDA": -0.62, "HSE06": -0.6, "methods_agree_on_the_sign": "yes"}, "the wurtzite phase's last filled and first empty levels, in eV": {"HSE06": [0.41, -0.19]}}, "phases": {"wurtzite": {"search": "PET-MAD relaxed 51 starts, of which 51 kept this phase, and r²SCAN+rVV10 refined 2.", "r²SCAN+rVV10": {"a_A": 3.3, "c_A": 5.19, "c_over_a": 1.573, "mean_u": 0.385, "least_and_most_buckling_of_a_column_A": [0.46, 0.74], "volume_per_cation_site_A3": 24.48, "by_element": {"Ga": {"coordination": 3.8, "bond_A": 1.951, "bader_charge_e": 1.64}, "Ta": {"coordination": 3.9, "bond_A": 1.947, "bader_charge_e": 2.49}, "Mg": {"coordination": 3.9, "bond_A": 2.054, "bader_charge_e": 1.7}, "N": {"coordination": 3.8, "bond_A": 1.982, "bader_charge_e": -1.8}}}, "r²SCAN": {"a_A": 3.306, "c_A": 5.21}, "PBEsol": {"a_A": 3.306, "c_A": 5.2}, "LDA": {"a_A": 3.276, "c_A": 5.143}, "gap_eV": {"r²SCAN+rVV10": 1.86, "r²SCAN": 1.87, "PBEsol": 1.43, "LDA": 1.51, "HSE06": 2.66}}, "layered hexagonal (held flat)": {"r²SCAN+rVV10": {"a_A": 3.471, "c_A": 4.424, "c_over_a": 1.274, "mean_u": 0.5, "least_and_most_buckling_of_a_column_A": [0.0, 0.0], "volume_per_cation_site_A3": 23.08, "by_element": {"Ga": {"coordination": 4.3, "bond_A": 2.007, "bader_charge_e": 1.69}, "Ta": {"coordination": 4.5, "bond_A": 2.009, "bader_charge_e": 2.55}, "Mg": {"coordination": 4.6, "bond_A": 2.108, "bader_charge_e": 1.71}, "N": {"coordination": 4.4, "bond_A": 2.04, "bader_charge_e": -1.84}}}, "r²SCAN": {"a_A": 3.477, "c_A": 4.437}, "PBEsol": {"a_A": 3.479, "c_A": 4.428}, "LDA": {"a_A": 3.447, "c_A": 4.388}, "gap_eV": {"r²SCAN+rVV10": 1.85, "r²SCAN": 1.88, "PBEsol": 1.54, "LDA": 1.48, "HSE06": 2.56}, "last_filled_and_first_empty_levels'_shifts_from_the_wurtzite_phase_eV": {"HSE06": [-0.33, -0.43]}}, "rock salt": {"search": "PET-MAD relaxed 51 starts, of which 51 kept this phase, and r²SCAN+rVV10 refined 2.", "r²SCAN+rVV10": {"a_A": 4.299, "volume_per_cation_site_A3": 19.86, "by_element": {"Ga": {"coordination": 5.6, "bond_A": 2.111, "bader_charge_e": 1.72}, "Ta": {"coordination": 5.6, "bond_A": 2.08, "bader_charge_e": 2.62}, "Mg": {"coordination": 5.9, "bond_A": 2.193, "bader_charge_e": 1.72}, "N": {"coordination": 5.7, "bond_A": 2.132, "bader_charge_e": -1.87}}}, "r²SCAN": {"a_A": 4.309}, "PBEsol": {"a_A": 4.306}, "LDA": {"a_A": 4.266}, "gap_eV": {"r²SCAN+rVV10": 1.88, "r²SCAN": 1.93, "PBEsol": 1.54, "LDA": 1.48, "HSE06": 2.56}, "last_filled_and_first_empty_levels'_shifts_from_the_wurtzite_phase_eV": {"HSE06": [-0.43, -0.53]}}, "zinc blende": {"search": "PET-MAD relaxed 51 starts, of which 51 kept this phase, and r²SCAN+rVV10 refined 2.", "r²SCAN+rVV10": {"a_A": 4.618, "volume_per_cation_site_A3": 24.63, "by_element": {"Ga": {"coordination": 3.8, "bond_A": 1.95, "bader_charge_e": 1.62}, "Ta": {"coordination": 3.9, "bond_A": 1.94, "bader_charge_e": 2.45}, "Mg": {"coordination": 3.9, "bond_A": 2.065, "bader_charge_e": 1.69}, "N": {"coordination": 3.8, "bond_A": 1.982, "bader_charge_e": -1.78}}}, "r²SCAN": {"a_A": 4.629}, "PBEsol": {"a_A": 4.626}, "LDA": {"a_A": 4.583}, "gap_eV": {"r²SCAN+rVV10": 1.11, "r²SCAN": 1.16, "PBEsol": 0.87, "LDA": 0.81, "HSE06": 1.81}, "last_filled_and_first_empty_levels'_shifts_from_the_wurtzite_phase_eV": {"HSE06": [0.23, -0.63]}}}, "r²SCAN+rVV10_structure_of_the_wurtzite_phase": {"cell_A": [[9.9, 0.0, 0.0], [0.0, 11.432, 0.0], [0.0, 0.0, 10.381]], "fractional_positions": {"Ga": "0.9875 0.0035 0.9929; 0.1638 0.2531 0.9933; 0.9913 0.0007 0.5021; 0.1690 0.2585 0.4994; 0.9941 0.1728 0.7554; 0.1598 0.4216 0.7608; 0.9990 0.6582 0.2456; 0.9980 0.4880 0.5018; 0.9751 0.6517 0.7603; 0.3354 0.1646 0.2578; 0.5042 0.4179 0.2547; 0.5004 0.2548 0.4993; 0.4985 0.9247 0.2590; 0.5147 0.9145 0.7618; 0.8283 0.2532 0.9844; 0.6641 0.9966 0.5049; 0.8316 0.2550 0.5062; 0.6689 0.1617 0.7589; 0.8294 0.4165 0.7539; 0.6641 0.4963 0.9903; 0.8335 0.9159 0.2535; 0.6741 0.4935 0.5051; 0.8312 0.7485 0.5043; 0.6746 0.6595 0.7609", "Ta": "0.0025 0.1664 0.2470; 0.1619 0.7497 0.4897; 0.1622 0.9216 0.7488; 0.3316 0.1699 0.7448; 0.3353 0.6672 0.2470; 0.3361 0.6653 0.7545; 0.6660 0.1659 0.2467; 0.6732 0.6657 0.2425", "Mg": "0.1638 0.4191 0.2481; 0.9989 0.5007 0.0001; 0.1595 0.7513 0.9971; 0.1687 0.9209 0.2473; 0.3390 0.0032 0.0025; 0.5024 0.2550 0.9947; 0.3386 0.0029 0.4891; 0.5057 0.4187 0.7569; 0.3341 0.4955 0.9961; 0.5080 0.7529 0.9877; 0.3331 0.4908 0.4988; 0.5127 0.7519 0.5019; 0.6690 0.9979 0.9951; 0.8373 0.4219 0.2484; 0.8415 0.7504 0.9929; 0.8281 0.9142 0.7558", "N": "0.9929 0.0057 0.1934; 0.1685 0.2374 0.1870; 0.9994 0.1644 0.4373; 0.1579 0.4133 0.4450; 0.0063 0.0103 0.6889; 0.1622 0.2509 0.6907; 0.9988 0.1693 0.9434; 0.1648 0.4081 0.9416; 0.0000 0.5063 0.1946; 0.1683 0.7448 0.2054; 0.9980 0.6655 0.4458; 0.1533 0.9128 0.4522; 0.9972 0.4946 0.6901; 0.1714 0.7541 0.6820; 0.0050 0.6649 0.9317; 0.1579 0.9281 0.9298; 0.3410 0.0055 0.2028; 0.5014 0.2494 0.2028; 0.3325 0.1788 0.4456; 0.5128 0.4142 0.4419; 0.3275 0.0020 0.6955; 0.5010 0.2416 0.6885; 0.3248 0.1724 0.9255; 0.5051 0.4204 0.9487; 0.3437 0.5061 0.2045; 0.5035 0.7535 0.2006; 0.3299 0.6713 0.4367; 0.5103 0.9187 0.4412; 0.3236 0.5056 0.6989; 0.5036 0.7451 0.7005; 0.3313 0.6701 0.9341; 0.4992 0.9198 0.9377; 0.6687 0.0021 0.2038; 0.8343 0.2429 0.1893; 0.6707 0.1669 0.4368; 0.8338 0.4115 0.4460; 0.6607 0.0042 0.6880; 0.8317 0.2473 0.6915; 0.6724 0.1685 0.9426; 0.8285 0.4125 0.9396; 0.6617 0.5048 0.1922; 0.8383 0.7528 0.2026; 0.6788 0.6584 0.4295; 0.8333 0.9162 0.4441; 0.6752 0.5026 0.6884; 0.8310 0.7434 0.6866; 0.6735 0.6585 0.9457; 0.8401 0.9193 0.9478"}}, "run_times": ["one phase's search with PET-MAD, and its r²SCAN+rVV10 relaxations in our DFT code, 6 runs (96 atoms): 115 to 397 s each on 8 vCPUs (AMD EPYC, Intel Xeon).", "one route's r²SCAN+rVV10 relaxations and elastic bands in our DFT code, with starts and steps from PET-MAD (96 atoms): 1,637 s on 8 vCPUs (Intel Xeon).", "r²SCAN+rVV10 single points in our DFT code, with a search for lower electronic states and Bader charges (96 atoms): 1,443 s on 8 vCPUs (Intel Xeon).", "the phases, bands and saddle relaxed again in r²SCAN, in our DFT code, with steps from PET-MAD (96 atoms): 1,796 s on 8 vCPUs (Intel Xeon).", "r²SCAN single points in our DFT code, with a search for lower electronic states (96 atoms): 426 s on 8 vCPUs (AMD EPYC).", "the phases, bands and saddle relaxed again in PBEsol, in our DFT code, with steps from PET-MAD (96 atoms): 1,394 s on 8 vCPUs (Intel Xeon).", "PBEsol single points in our DFT code, with a search for lower electronic states (96 atoms): 216 s on 8 vCPUs (Intel Xeon).", "the phases, bands and saddle relaxed again in LDA, in our DFT code, with steps from PET-MAD (96 atoms): 720 s on 8 vCPUs (Intel Xeon).", "LDA single points in our DFT code, with a search for lower electronic states (96 atoms): 102 s on 8 vCPUs (AMD EPYC).", "HSE06 single points in our DFT code, with a search for lower electronic states (96 atoms): 72 s on one H100."]}